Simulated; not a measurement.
{"material": "Fd-3m NdMg₂(100) on Pm-3m NbRh₃(100)", "family": "joints between two conductors", "design": {"substrate": "NbRh3", "film": "NdMg2", "fit": 1}, "method": "One abrupt interface between two stoichiometric slabs in vacuum, at 0 K, with the film strained to the substrate. Indices are on the axes of each space group's standard setting. Each crystal was relaxed beforehand in r²SCAN+rVV10 in VASP. The learned potential PET-MAD ranked its faces and endings, and with D3 chose the arrangement, and but for magnetic metals and some other magnets set the film's thinning and inner displacements and each slab's far face, which DFT holds as they are. r²SCAN+rVV10 in our DFT code (PAW, 480 eV, dipole correction) relaxed up to 6 Å on each side of the interface, and the same atoms of each slab alone, for up to three pairs of endings. The values are those of the pair with the highest work of separation less the cost of its two cuts, which is the potential's less what the bare slabs gain in DFT.", "check_against_measurements": {"summary": "The works were compared with published values for 30 pairs. The 6 pairs of solid elements, whose values rest on estimated surface energies, were 0.27 J/m² off (root mean square), but the 24 of a metal on a carbide, nitride or boride, mostly measured as liquid drops and then raised by 28% (the median by which the solid metals' calculated surface energies exceed their liquids' measured surface tensions), were 1.3 J/m² too high on average, and their differences hardly beat predicting none (1.15 against 1.26 J/m²). The work functions of 41 faces, nearly all of elements, were 0.31 eV off, and 0.11 eV too low on average. Works between other compounds, and the distance, are unchecked. About a fifth of the library was added after this comparison: most of its magnets, ordered alloys and semimetals, every crystal of over 24 atoms, and those with Pr, Nd or a noble gas.", "properties": {"work of separation": {"bar": "missed, with an error in a change of 1.18 J/m², against a bar of 0.45 and 1.44 for predicting no change", "least_change_taken_as_resolved": "1.45 J/m²"}, "contact potential": {"bar": "missed, with an error in a change of 0.41 eV, against a bar of 0.30 and 0.82 for predicting no change", "least_change_taken_as_resolved": "0.45 eV"}}}, "warnings": ["The 4f electrons of Nd are held in the core, as for a trivalent atom, by pslibrary's PAW files with an added f projector that was set by agreement with VASP.", "Nothing tests how far the two crystals would react in time, or whether this interface could be grown. Other faces, endings or oxygen contents can give very different values."], "substrate": {"formula": "NbRh3", "space_group": "Pm-3m", "lattice_lengths_A": [3.86, 3.86, 3.86], "face": "(100)", "cells_in_the_ending": 1, "outer_planes_before_relaxing": "Rh₂, NbRh at 1.9 Å", "on_the_relaxed_bare_face": "each element's outermost atom lies at a depth of 0.0 Å for Rh and 1.7 Å for Nb", "bare_work_function_eV": 4.67}, "film": {"formula": "NdMg2", "space_group": "Fd-3m", "lattice_lengths_A": [8.653, 8.653, 8.653], "face": "(100)", "cells_in_the_ending": 1, "outer_planes_before_relaxing": "Nd, Mg₂ at 1.1 Å, Nd at 2.2 Å", "on_the_relaxed_bare_face": "each element's outermost atom lies at a depth of 0.0 Å for Nd and 0.7 Å for Mg", "note": "The lattice lengths are the unstrained crystal's, and the bare levels the strained film's.", "bare_work_function_eV": 3.12}, "fit": "2 cells of NdMg₂(100) on 5 of NbRh₃(100), with [010] along [012], in 74.5 Å² and 96 atoms; the film is strained by −0.3% and −0.3% in the plane and +0.3% along its normal", "values": {"work_of_separation_J_per_m2": 3.54, "shortest_distance_across_A": 2.65, "contact_potential_eV": -1.56}, "standard_errors": {}, "definitions": {"work_of_separation_J_per_m2": "The energy to part the interface into two relaxed slabs, with the film still strained.", "shortest_distance_across_A": "The shortest distance between an atom of the substrate and one of the film.", "contact_potential_eV": "The film's work function less the substrate's, on the bare faces that join."}, "search": ["the learned potential PET-MAD, with D3's dispersion, relaxed 48 placings of 6 pairs of endings, and has a work of separation of 3.81 J/m² for this one", "NbRh₃ ends, before relaxing and in one cell of its face, in Rh₂, NbRh at 1.9 Å", "NdMg₂ ends, before relaxing and in one cell of its face, in Nd, Mg₂ at 1.1 Å, Nd at 2.2 Å", "the potential has no spin, and was given La in place of Nd"], "other_endings": ["in the same DFT with NdMg₂ ending in Mg, Nd at 1.1 Å, Mg₂ at 2.2 Å (the cut goes through a plane of Mg₂, and leaves it partly filled, with Mg), which ranks 0.12 J/m² behind: contact potential −1.40 eV and work of separation 3.56 J/m², with a bare work function of 3.28 eV for NdMg₂ and Mg–Rh nearest across (its joined cell's furthest atom, of Mg, moved 2.51 Å; less sure, for a rearranged joined cell and a slab that may have changed form)", "in the same DFT with NdMg₂ ending in Mg₂, Nd at 1.1 Å, Mg₂ at 2.2 Å, which ranks 0.37 J/m² behind: contact potential −1.12 eV and work of separation 3.25 J/m², with a bare work function of 3.56 eV for NdMg₂ and Mg–Rh nearest across (its joined cell's furthest atom, of Nd, moved 0.46 Å)"], "bonding": "shortest distance across 2.65 Å (Mg–Rh, the film's atom first); contacts within 1.17 times their covalent radii and 0.7 Å of both atoms' shortest: Mg–Rh 21.5 per nm² at 2.65–3.22 Å, Nd–Rh 16.1 per nm² at 2.70–3.25 Å", "structure": {"cell_A": [[3.86, 7.719, 0.0], [-7.719, 3.86, 0.0], [0.0, 0.0, 35.84]], "symbols": "Nb Rh Rh Rh Nb Rh Rh Rh Nb Rh Rh Rh Nb Rh Rh Rh Nb Rh Rh Rh Nb Rh Rh Rh Nb Rh Rh Rh Nb Rh Rh Rh Nb Rh Rh Rh Nb Rh Rh Rh Nb Rh Rh Rh Nb Rh Rh Rh Nb Rh Rh Rh Nb Rh Rh Rh Nb Rh Rh Rh Mg Mg Nd Mg Mg Nd Mg Mg Nd Mg Mg Nd Mg Mg Nd Mg Mg Nd Mg Mg Nd Mg Mg Nd Mg Mg Nd Mg Mg Nd Mg Mg Nd Mg Mg Nd", "substrate_atoms": 60, "positions_from_the_learned_potential_A": [[-3.86, 3.86, 6.67], [-1.93, 5.79, 6.62], [-3.86, 5.79, 8.48], [-1.93, 3.86, 8.48], [-3.86, 3.86, 10.47], [-1.93, 5.79, 10.43], [-3.86, 5.79, 12.33], [-1.93, 3.86, 12.33], [-3.88, 3.85, 14.32], [-1.92, 5.78, 14.25], [-3.86, 5.79, 16.1], [-2.0, 3.89, 16.21], [-3.86, 7.72, 6.67], [-1.93, 9.65, 6.62], [-3.86, 9.65, 8.48], [-1.93, 7.72, 8.48], [-3.86, 7.72, 10.47], [-1.93, 9.65, 10.43], [-3.86, 9.65, 12.34], [-1.93, 7.72, 12.34], [-3.85, 7.73, 14.32], [-1.93, 9.65, 14.3], [-3.96, 9.67, 16.23], [-1.92, 7.67, 16.14], [-7.72, 3.86, 6.67], [-5.79, 5.79, 6.62], [-0.0, 1.93, 8.48], [-5.79, 3.86, 8.48], [-0.0, 0.0, 10.47], [-5.79, 5.79, 10.43], [-0.0, 1.93, 12.33], [-5.79, 3.86, 12.34], [-3.86, 11.57, 14.31], [-5.8, 5.8, 14.25], [-0.01, 1.89, 16.15], [-5.8, 3.91, 16.15], [0.0, 3.86, 6.67], [1.93, 5.79, 6.62], [-0.0, 5.79, 8.48], [1.93, 3.86, 8.48], [-0.0, 3.86, 10.47], [1.93, 5.79, 10.43], [0.0, 5.79, 12.34], [1.93, 3.86, 12.33], [0.0, 3.86, 14.36], [1.92, 5.77, 14.26], [0.01, 5.83, 16.14], [-5.72, 7.69, 16.21], [0.0, 7.72, 6.67], [-1.93, 1.93, 6.62], [-0.0, 9.65, 8.48], [1.93, 7.72, 8.48], [-0.0, 7.72, 10.47], [-1.93, 1.93, 10.43], [-0.0, 9.65, 12.34], [1.93, 7.72, 12.33], [0.0, 7.74, 14.31], [-1.93, 1.95, 14.27], [-3.76, 1.91, 16.24], [1.93, 7.72, 16.11], [-6.3, 3.38, 29.22], [-1.48, 8.22, 29.22], [-4.85, 8.7, 28.19], [-5.32, 5.32, 27.13], [-0.53, 0.49, 27.13], [-1.96, 9.66, 26.15], [-4.37, 7.25, 24.95], [2.39, 6.28, 24.96], [-0.99, 6.77, 23.85], [-3.4, 9.18, 22.77], [-4.37, 2.42, 22.76], [1.9, 7.73, 21.63], [-6.31, 3.46, 20.72], [-1.45, 8.14, 20.73], [-4.86, 8.72, 19.18], [-5.36, 5.45, 18.27], [-0.47, 0.38, 18.27], [-1.97, 9.65, 17.94], [-0.51, 5.31, 29.22], [0.45, 2.43, 29.22], [-2.92, 2.91, 28.19], [0.47, 7.25, 27.13], [-2.46, 6.28, 27.13], [-0.03, 3.87, 26.15], [-2.44, 1.46, 24.95], [-3.4, 4.35, 24.96], [-6.78, 4.84, 23.85], [-1.47, 3.39, 22.77], [1.42, 4.35, 22.76], [-3.88, 5.8, 21.63], [-0.53, 5.39, 20.73], [0.48, 2.35, 20.73], [-2.93, 2.9, 19.14], [0.42, 7.37, 18.26], [-2.4, 6.16, 18.28], [-0.01, 3.87, 17.95]], "relaxed_positions_A": [[-3.86, 3.86, 6.67], [-1.93, 5.79, 6.62], [-3.86, 5.79, 8.48], [-1.93, 3.86, 8.48], [-3.86, 3.86, 10.47], [-1.93, 5.79, 10.43], [-3.86, 5.79, 12.34], [-1.93, 3.86, 12.34], [-3.87, 3.86, 14.32], [-1.92, 5.78, 14.26], [-3.86, 5.79, 16.09], [-2.0, 3.89, 16.2], [-3.86, 7.72, 6.67], [-1.93, 9.65, 6.62], [-3.86, 9.65, 8.48], [-1.93, 7.72, 8.48], [-3.86, 7.72, 10.47], [-1.93, 9.65, 10.43], [-3.85, 9.65, 12.35], [-1.93, 7.72, 12.35], [-3.85, 7.72, 14.32], [-1.93, 9.65, 14.34], [-3.96, 9.67, 16.24], [-1.91, 7.68, 16.13], [-7.72, 3.86, 6.67], [-5.79, 5.79, 6.62], [-0.0, 1.93, 8.48], [-5.79, 3.86, 8.48], [-0.0, 0.0, 10.47], [-5.79, 5.79, 10.43], [-0.0, 1.93, 12.35], [-5.79, 3.86, 12.35], [-3.86, 11.57, 14.3], [-5.8, 5.8, 14.27], [-0.01, 1.89, 16.13], [-5.81, 3.9, 16.13], [0.0, 3.86, 6.67], [1.93, 5.79, 6.62], [-0.0, 5.79, 8.48], [1.93, 3.86, 8.48], [-0.0, 3.86, 10.47], [1.93, 5.79, 10.43], [0.0, 5.79, 12.35], [1.93, 3.86, 12.34], [0.0, 3.86, 14.37], [1.93, 5.77, 14.28], [0.01, 5.83, 16.12], [-5.72, 7.69, 16.2], [0.0, 7.72, 6.67], [-1.93, 1.93, 6.62], [-0.0, 9.65, 8.48], [1.93, 7.72, 8.48], [-0.0, 7.72, 10.47], [-1.93, 1.93, 10.43], [-0.01, 9.65, 12.35], [1.93, 7.72, 12.34], [0.0, 7.73, 14.3], [-1.93, 1.95, 14.29], [-3.76, 1.91, 16.24], [1.93, 7.72, 16.11], [-6.28, 3.38, 29.26], [-1.46, 8.22, 29.26], [-4.84, 8.7, 28.24], [-5.3, 5.32, 27.18], [-0.51, 0.49, 27.17], [-1.94, 9.66, 26.19], [-4.35, 7.25, 25.0], [2.4, 6.28, 25.0], [-0.97, 6.77, 23.9], [-3.39, 9.18, 22.81], [-4.35, 2.42, 22.81], [1.92, 7.73, 21.75], [-6.3, 3.46, 20.77], [-1.44, 8.14, 20.77], [-4.84, 8.76, 19.14], [-5.36, 5.47, 18.26], [-0.44, 0.38, 18.26], [-1.95, 9.65, 18.03], [-0.49, 5.31, 29.26], [0.47, 2.43, 29.26], [-2.91, 2.91, 28.24], [0.49, 7.25, 27.18], [-2.44, 6.28, 27.17], [-0.01, 3.87, 26.19], [-2.42, 1.46, 25.0], [-3.39, 4.35, 25.0], [-6.76, 4.84, 23.9], [-1.46, 3.39, 22.81], [1.44, 4.35, 22.81], [-3.87, 5.8, 21.63], [-0.52, 5.39, 20.77], [0.5, 2.35, 20.77], [-2.91, 2.85, 19.11], [0.42, 7.36, 18.25], [-2.38, 6.13, 18.26], [-0.0, 3.87, 18.03]], "largest_force_eV_per_A": 0.03}, "run_times": ["structure search with the learned potential PET-MAD and D3 (96 atoms): 229 s on 16 vCPUs (AMD EPYC).", "r²SCAN+rVV10 relaxation of a slab in our DFT code, 8 runs (36 to 96 atoms): 36 to 648 s each on 16 vCPUs (AMD EPYC, Intel Xeon).", "r²SCAN+rVV10 single point of a slab in our DFT code, 7 runs (36 to 96 atoms): 48 to 333 s each on 16 vCPUs (AMD EPYC, Intel Xeon)."]}